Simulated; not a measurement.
{"formula": "Mo", "space_group": "Im-3m", "property": "sound speeds, the Debye temperature, and rough estimates of the thermal conductivity", "method": {"name": "Christoffel's equation for sound, starting from the crystal as relaxed in RPBE", "program": "dft", "run_in": "RPBE", "by_quantity": ["Debye temperature, longitudinal speed of sound, transverse speed of sound: RPBE, from the elastic constants"], "in_general": "The elastic constants, from strained cells in the ground state's own method, give the speeds and the Debye temperature. Cahill's model gives the conductivity of a glass, and Slack's formula a rough one for the crystal, with no scattering calculated and the anharmonicity guessed from Poisson's ratio. In our test on 51 measured crystals, with r²SCAN's elastic constants, Slack's was typically off by a factor of 2.6, either way. The ground state's own program gives the stresses. Our own scripts fit the elastic constants to them, and apply the published formulas."}, "values": {"longitudinal_sound_speed_of_a_polycrystal_in_km/s": 6.38, "shear_sound_speed_of_a_polycrystal_in_km/s": 3.41, "Debye_mean_of_the_sound_speeds_in_km/s": 3.79, "highest_sound_speed_in_any_direction_in_km/s": 6.71, "lowest_sound_speed_in_any_direction_in_km/s": 3.14, "acoustic_impedance_of_a_polycrystal_in_MRayl": 63.5, "Debye_temperature_from_the_elastic_constants_in_K": 448, "least_lattice_thermal_conductivity_at_300_K_by_Cahill's_model_in_W/(m_K)": 0.99, "lattice_thermal_conductivity_at_300_K_by_Slack's_formula_in_W/(m_K)": null}, "structure": {"cell": {"a": 3.175}, "sites": [["Mo", "2a", 0, 0, 0]], "relaxed_in": "RPBE", "starting_structure": "a measured one from the Crystallography Open Database"}, "notes_on_the_results": {"notes": ["Sound, from the elastic constants by the DFT code's RPBE: in a polycrystal 6.38 km/s lengthwise and 3.41 in shear, from a bulk modulus of 251 GPa, a shear modulus of 116 GPa and a density of 9.96 g/cm³. Its acoustic impedance is 63.5 MRayl.", "The three waves' speeds in km/s are 6.71, 3.14 and 3.14 along a. Over all directions they range from 3.14 to 6.71.", "Debye temperature: 448 K, from a mean speed of 3.79 km/s, which is over the single crystal's directions and weights the slowest waves most.", "Cahill's model gives 0.99 W/(m K) at 300 K for the conductivity that its lattice would have as a glass, which is roughly the least that it could have.", "In RPBE it is a metal, whose electrons carry and scatter heat, so Slack's estimate is left out."]}, "run_times": {"this_calculation": ["RPBE relaxation in a fixed cell for the elastic constants, 2 runs (1 atom, 30×30×30 k-mesh, 1 step): 6 to 7 s each on 4 vCPUs (AMD EPYC)."]}}